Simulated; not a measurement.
{"formula": "Na2In2SiS6", "space_group": "Cc", "property": "relaxed structure and ground state", "method": {"name": "PBE+D3", "program": "dft", "in_general": "The crystal is relaxed with density functional theory in a plane-wave PAW code, using PBE+D3, with spin. That is PBE, a GGA functional, with the D3(BJ) correction for dispersion forces. DFT starts from a learned potential's guess (PET-MAD or PET-OMat) where that lies near the starting structure, and from the starting structure too where the guess goes far. A few collinear magnetic orders are tried wherever a moment survives, and the relaxation keeps the starting symmetry unless such an order lowers it. All this is at 0 K, for perfectly ordered crystals, without zero-point energy, spin–orbit coupling or a Hubbard U."}, "structure": {"cell": {"a": 12.099, "b": 7.651, "c": 12.177, "beta": 108.96}, "sites": [["Na", "4a", 0, 0.0764, 0], ["Na", "4a", 0.2173, 0.319, 0.664], ["In", "4a", 0.0332, 0.4155, 0.3105], ["In", "4a", 0.3461, 0.0649, 0.0051], ["Si", "4a", 0.288, 0.2231, 0.2532], ["S", "4a", 0.0156, 0.2744, 0.4846], ["S", "4a", 0.2126, -0.0033, 0.3021], ["S", "4a", 0.2134, 0.2598, 0.0701], ["S", "4a", 0.248, 0.4467, 0.3406], ["S", "4a", 0.4102, 0.2031, 0.6224], ["S", "4a", 0.4738, 0.2316, 0.2982]], "relaxed_in": "PBE+D3", "starting_structure": "a measured one from the Crystallography Open Database", "before_relaxation": {"space_group": "Cc", "cell": {"a": 11.983, "b": 7.786, "c": 12.126, "beta": 108.15}, "sites": [["Na", "4a", 0, 0.0696, 0], ["Na", "4a", 0.2175, 0.3169, 0.661], ["In", "4a", 0.0348, 0.4168, 0.3085], ["In", "4a", 0.3516, 0.0585, 0.0054], ["Si", "4a", 0.2909, 0.22, 0.2539], ["S", "4a", 0.0159, 0.2791, 0.4813], ["S", "4a", 0.216, 0.0031, 0.3085], ["S", "4a", 0.2194, 0.2454, 0.0715], ["S", "4a", 0.2478, 0.4441, 0.3333], ["S", "4a", 0.4147, 0.1982, 0.623], ["S", "4a", 0.4765, 0.2237, 0.3024]]}}, "values": {"volume_Å3_per_atom": 24.23, "density_g_per_cm3": 3.09, "formation_energy_eV_per_atom": -0.884, "band_gap_eV": 2.3, "least_direct_gap_eV": 2.3, "magnetic_order": "none"}, "measured": ["Measured at an unlisted temperature: a = 11.983 Å, b = 7.786 Å, c = 12.126 Å and β = 108.15° (Yohannan and Vidyasagar, Journal of Solid State Chemistry, 2016; COD 1561502). The relaxed volume is 0.8% smaller. In the measured cell, the relaxed fractional coordinates put every atom within 0.12 Å of its measured place."], "notes_on_the_results": {"notes": ["Relaxed Na₂In₂SiS₆: space group Cc, 22 atoms in the primitive cell, 24.23 Å³ per atom, 3.09 g/cm³", "Neighbours: Na1 has 5 S at 2.70 to 3.04 Å [distorted NaS₅ trigonal bipyramid]. Na2 has 5 S (4 at 2.69 to 2.95 and 1 at 3.41 Å) [1 more S at 3.82 Å]. In1 and In2 have 4 S at 2.45 to 2.52 Å [InS₄ tetrahedron, angles 99 to 117°]. Si has 4 S (2 at 2.13, 1 at 2.14 and 1 at 2.15 Å) [SiS₄ tetrahedron, angles 104 to 118°]. S1 and S5 have 2 In at 2.45 to 2.48 Å and 2 Na at 2.69 to 2.72 Å. S2 and S6 have 1 Si at 2.13 to 2.14 Å, 1 In at 2.51 to 2.52 Å and 1 Na at 2.79 to 2.95 Å. S3 has 1 Si at 2.13 Å, 1 In at 2.50 Å (Si–S–In 99°) and 2 Na at 2.82 and 3.41 Å. S4 has 1 Si at 2.15 Å, 1 In at 2.51 Å and 2 Na at 2.73 and 3.04 Å. The shortest In–Si distance is 3.53 Å, Na–Si 3.60 Å, In–In 3.77 Å and Na–In 3.85 Å.", "DFT ends in this structure both from the starting structure and from a learned potential's guess.", "Formation energy: −0.884 eV per atom, from bcc Na (space group Im-3m), fcc In (space group Fm-3m, not its usual form), Si (space group Fd-3m) and orthorhombic S₈ (space group Fddd).", "Magnetism: no moments survive from a start with parallel spins.", "Band gap (PBE+D3): 2.30 eV, direct, at Γ."]}, "run_times": {"this_calculation": ["The learned potential PET-MAD, first guess at the structure, which DFT may not use (22 atoms): 13 s on 4 vCPUs (AMD EPYC).", "PBE+D3 single point, 3 runs (22 atoms): from 32 s (24 k-points, spin-polarised) to 45 s (72 k-points) on 4 vCPUs (AMD EPYC), summing to 1.9 min.", "PBE+D3 relaxation (22 atoms, 24 k-points, 8 steps): 17 s on 16 vCPUs (AMD EPYC).", "PBE+D3 relaxation (22 atoms, 15 k-points, 5 steps): 24 s on 4 vCPUs (AMD EPYC).", "PBE+D3 single point with band energies (22 atoms, 24 k-points, bands at 54 k-points): 17 s on 16 vCPUs (Intel Xeon).", "PBE+D3 single point with band energies (22 atoms, 24 k-points, bands at 5 k-points): 22 s on 4 vCPUs (AMD EPYC).", "s-dftd3, D3 dispersion energies at several volumes (22 atoms): 1 s on 4 vCPUs (AMD EPYC).", "Together these used 20 vCPU-minutes."]}}